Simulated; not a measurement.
{"formula": "Li3AmS3", "space_group": "R-3", "property": "relaxed structure and formation energy", "method": {"name": "r²SCAN", "program": "dft", "known_error": "On compounds of Pa to Cm in our tests, with or without rVV10, it missed over 50 measured formation enthalpies by 0.07 to 0.08 eV per atom and 147 volumes by 2.2% on average."}, "notes": ["DFT took every step of the relaxation. No distortion of lower symmetry was looked for, except any that an order of spins or orbitals brings, so the crystal may be unstable against one.", "The values with spin–orbit coupling rest on a further run, with no atom moved and the spins started along c. All the others leave it out. With Pa to Cm we haven't tested the coupling's effect on the formation energy against measurement, and it can differ much between functionals and between programs.", "The hull is built from a list of measured and predicted phases of these elements, in the same method. Most of those were relaxed by a learned potential and then loosely by DFT, which in a few left the potential's cell as it was.", "In our tests the cohesive energies of Th to Cm missed by up to 1 eV per atom.", "The density takes Am's mass number as 243.", "Our list of phases has no other structure of this formula, so none was compared.", "Nearly all the compounds of Am from which the hull is built are copies of like elements' compounds, so a missing competing phase is likelier than usual.", "A partly filled 5f shell has several states in r²SCAN, and a calculation can end in one that is up to 0.1 eV per atom above the lowest, with another gap and another ranking of the magnetic orders. In our tests against measurement, r²SCAN bound trivalent americium too weakly, by about 0.8 eV for each Am atom, and tetravalent by 0.4. So it can make americium divalent where it really isn't.", "The moments on americium are the spins alone, without the orbital moment. In trivalent americium, the usual kind, the orbital moment cancels the spin, so americium may really have no moment.", "Americium has no stable isotope, so this crystal is radioactive.", "r²SCAN can give a metal moments that are too large, or that the real one lacks, and can choose the wrong order."], "caution": "Some of these results are doubtful; see the notes after them.", "values": {"formation_energy_eV_per_atom": -1.656, "energy_above_hull_meV_per_atom": 32, "cohesive_energy_eV_per_atom": 3.93, "band_gap_eV": 0.0, "states_at_fermi_level_per_eV_per_atom": 0.21, "unenhanced_sommerfeld_coefficient_mJ_per_K2_per_mol_of_atoms": 0.5, "density_g_per_cm3": 4.26, "volume_Å3_per_atom": 20.03, "magnetic_order": "ferromagnetic", "kind_of_order_is_decided_in_this_method": true, "net_moment_μB_per_formula_unit": 6.0, "formation_energy_with_spin_orbit_eV_per_atom": -1.674, "band_gap_with_spin_orbit_eV": 0.0, "states_at_fermi_level_with_spin_orbit_per_eV_per_atom": 0.56, "dimensions_of_bonding": 3, "is_polar": false, "nearest_neighbours_Å": {"Li–S": 2.44, "Am–S": 2.79}, "neighbours": {"Li": "4 S at 2.44 to 2.51 Å [LiS₄ tetrahedron, angles 100 to 127°]", "Am": "6 S (3 at 2.79 and 3 at 2.82 Å) [AmS₆ octahedron, angles 87 to 98°]", "S": "4 Li at 2.44 to 2.51 Å and 2 Am at 2.79 and 2.82 Å"}, "shortest_distances_of_other_pairs_Å": {"Li–Li": 2.85, "Li–Am": 3.41}, "lowest_mixture_of_other_formulas": [{"formula": "Li2S", "space_group": "Fm-3m", "share_of_atoms": 0.643, "formation_energy_eV_per_atom": -1.511, "structure_is_from": "the Materials Project"}, {"formula": "Am3S4", "space_group": "I-43d", "share_of_atoms": 0.235, "formation_energy_eV_per_atom": -2.149, "structure_is_by_analogy": true}, {"formula": "Am10S19", "space_group": "P4_2/n", "share_of_atoms": 0.122, "formation_energy_eV_per_atom": -1.735, "structure_is_by_analogy": true}], "energy_above_that_mixture_meV_per_atom": 32}, "structure": {"cell": {"a": 7.009, "c": 19.774}, "sites": [["Li", "18f", 0.0107, 0.3049, 0.1227], ["Am", "6c", 0, 0, 0.3339], ["S", "18f", 0.0048, 0.3677, 0.9144]], "relaxed_in": "r²SCAN", "before_relaxation": {"source": "a guess, made by putting other elements into another crystal's structure, with its cell estimated from like compounds, by learned potentials and a fit to DFT's volumes", "space_group": "R-3", "cell": {"a": 7.069, "c": 19.646}, "sites": [["Li", "18f", 0.0094, 0.3067, 0.122], ["Am", "6c", 0, 0, 0.3335], ["S", "18f", 0.0039, 0.3638, 0.9151]]}}, "notes_on_the_results": {"notes": ["The states at the Fermi level are averaged over about 0.1 eV. Its bands overlap so little that this average may be what gives it most of them, so they and the Sommerfeld coefficient are only rough.", "Through its 4 S, Li shares edges with 3 Li and 2 Am, and corners with 6 Li (Li–S–Li 95 to 122°) and 4 Am. Through its 6 S, Am shares edges with 6 Li and 3 Am, and corners with 12 Li.", "The formation energy is relative to bcc Li, distorted double hcp Am (antiferromagnetic in r²SCAN, unlike the real metal) and orthorhombic S₈.", "The relaxed crystal is itself among the listed phases, one built by analogy with a form of Li₃SmS₃.", "It has no gap, as the valence and conduction bands overlap, by at least 0.17 eV. r²SCAN puts the filled 5f levels of americium too high and the empty ones too low, which can close a gap, and then makes its magnetic order unreliable.", "With spin–orbit coupling it has no gap, as the valence and conduction bands, of both spins together, overlap by at least 0.24 eV. Without it there is none, as they overlap by at least 0.17 eV. The two overlaps come from different k-points, so a change in them needn't all be the coupling's. Spin–orbit coupling's change in the states at the Fermi level is so large that it may come from a sharp peak in the density of states, and is then unreliable."]}, "run_times": {"relaxation_and_ground_state": ["r²SCAN single point (14 atoms, 50 k-points, spin-polarised): 15 s on 4 vCPUs (AMD EPYC).", "r²SCAN single point, 12 runs (spin-polarised): from 11 s (14 atoms, 128 k-points, light settings) to 62 s (28 atoms, 64 k-points, light settings) on 16 vCPUs (Intel Xeon), summing to 6.5 min.", "r²SCAN relaxation (14 atoms, 162 k-points, spin-polarised, 8 steps): 1.9 min on 16 vCPUs (Intel Xeon).", "r²SCAN single point with band energies, 4 runs (14 atoms, 392 k-points, spin-polarised): from 47 s (bands at 25 k-points) to 64 s (bands at 15 k-points) on 16 vCPUs (Intel Xeon), summing to 3.6 min.", "r²SCAN single point with density of states (14 atoms, 4×4×4 k-mesh, 8×8×8 k-mesh for the density of states, spin-polarised): 18 s on 16 vCPUs (Intel Xeon).", "r²SCAN+SOC single point with density of states (14 atoms, 4×4×4 k-mesh, 8×8×8 k-mesh for the density of states): 2.3 min on 16 vCPUs (Intel Xeon).", "r²SCAN+SOC single point with band energies (14 atoms, 4×4×4 k-mesh, bands at 15 k-points): 85 s on 16 vCPUs (Intel Xeon).", "Together these used 4.3 vCPU-hours."]}}